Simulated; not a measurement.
{"formula": "Li2CaSiO4", "space_group": "I-42m", "property": "large polarons", "method": {"name": "r²SCAN, by Fröhlich's model and Feynman's solution of it, from the band masses, the Born charges and the vibrations at Γ", "program": "dft", "known_error": "In our tests on six simple semiconductors and halides, the electrons' coupling lay within 20% of the value that follows from measurements in five (listed by Devreese, arXiv:cond-mat/0004497) and was half of it in CuCl (whose measured phonon we took from memory), and holes, edges of d or f bands and compounds of Pb, Bi or Po weren't tested."}, "notes": ["Masses are in electron masses, at the polar phonons' energy from each band edge, and α is the Fröhlich coupling. The model leaves out short-range forces, which can trap a carrier whatever its α.", "Here k is in the reciprocal vectors of the cell that is given.", "The remaining notes are on the crystal's structure and ground state.", "The gap in r²SCAN is typically 20 to 30% too narrow, by our tests."], "structure": {"cell": {"a": 5.029, "c": 6.459}, "sites": [["Li", "4d", 0, 0.5, 0.25], ["Ca", "2a", 0, 0, 0], ["Si", "2b", 0, 0, 0.5], ["O", "8i", 0.1905, 0.1905, 0.3571]], "relaxed_in": "r²SCAN", "starting_structure": "a measured one from the Crystallography Open Database"}, "values": {"electron_frohlich_coupling": 2.36, "electron_polaron_binding_meV": 176, "electron_polaron_mass_m_e": 0.84, "hole_frohlich_coupling": 5.31, "hole_polaron_binding_meV": 416, "hole_polaron_mass_m_e": 13, "mean_longitudinal_polar_phonon_meV": 72}, "ground_state": {"method": "r²SCAN", "program": "dft", "energy_above_hull_meV_per_atom": 0, "magnetic_order": "none"}, "notes_on_the_results": {"notes": ["ε∞ is 2.90 and ε₀ is 9.14, and 1/ε∞ − 1/ε₀, as a mean over directions, is 0.234. The longitudinal polar modes that screen most lie between 37 and 124 meV. One mean stands for them only roughly.", "Electrons, at Γ: the conductivity mass is 0.52, and α uses ⟨√m⟩² = 0.51. Summed over the polar modes, α is 2.36, and with a mean phonon of 72 meV the length √(ħ/2mω) is 10.1 Å. The polaron is bound by 176 meV, and its mass is 0.84.", "Holes, at the zone-boundary point k = (0, 0, 1): the conductivity mass is 3.0, and α uses ⟨√m⟩² = 2.6. Summed over the polar modes, α is 5.31, and with a mean phonon of 72 meV the length √(ħ/2mω) is 4.5 Å. The polaron is bound by 416 meV, and its mass is 13. So heavy a carrier, with so short a length, may really be a small polaron, which this model doesn't describe. The band is no ellipsoid, and by a rough estimate its warping could change the polaron's mass by a tenth to a fifth. Another valley at the zone-boundary point k = (0.5, 0.5, 0), 0.14 eV further from the gap, is left out.", "Each band within 0.12 eV of an edge is calculated out to 0.4 Å⁻¹ from it, and interpolated smoothly between the calculated directions. The conductivity mass is from the carriers' mean squared speed in those bands, by Boltzmann's weights. Their kT is set to two fifths of the phonons' energy, so that a parabolic band's current would be carried at that energy.", "For the coupling and the range of masses, a band is taken as a parabola in each direction, which understates α and the polaron's mass where it flattens further out. Where it doesn't reach the phonons' energy, the parabola is fitted where it comes nearest to that, and is rough. In the coupling, a split-off band counts by its Boltzmann factor at 300 K, or is left out if it's over 0.04 eV away and flat in some direction. A polaron's mass is the conductivity mass times the factor that Feynman's whole solution gives for the ellipsoid that best fits its band."]}, "run_times": {"this_property": ["r²SCAN DFPT Γ-point phonons, permittivity and Born charges with their ground state (8 atoms, 5×5×5 k-mesh, further k-points of its own for the field's response): 25 s on 4 vCPUs (AMD EPYC).", "r²SCAN single point with band energies, 5 runs (8 atoms, 5×5×5 k-mesh): from 5 s (bands at 11 k-points) to 8 s (bands at 49 k-points) on 4 vCPUs (AMD EPYC), summing to 32 s.", "Together these used 3.8 vCPU-minutes."]}}